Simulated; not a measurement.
{"formula": "Gd3MnI3", "space_group": "P2_1/m", "property": "band gap", "method": {"name": "HSE06, without phonons or spin–orbit coupling", "program": "dft", "known_error": "In our tests HSE06 left no gap in two magnets that are measured to have one of about 1 eV or more."}, "notes": ["The calculation keeps the crystal's symmetry, so it could miss a gap that needs orbitals or charges to order, or atoms to pair.", "The remaining notes are on the crystal's structure and ground state.", "Without a U, r²SCAN+rVV10 can turn an insulating oxide or halide with moments into a metal.", "r²SCAN+rVV10 can give a metal moments that are too large, or that the real one lacks, and can choose the wrong order."], "caution": "The crystal's structure or ground state is in some doubt; see the notes after the results.", "values": {"band_gap_eV": 0.0}, "structure": {"cell": {"a": 8.802, "b": 4.251, "c": 12.243, "beta": 95.32}, "sites": [["Gd", "2e", 0.0898, 0.25, 0.3198], ["Gd", "2e", 0.1648, 0.25, 0.857], ["Gd", "2e", 0.739, 0.25, 0.8949], ["Mn", "2e", 0.0293, 0.25, 0.0659], ["I", "2e", 0.1509, 0.25, 0.5993], ["I", "2e", 0.5578, 0.25, 0.1368], ["I", "2e", 0.6502, 0.25, 0.6341]], "relaxed_in": "r²SCAN+rVV10", "starting_structure": "a calculated one from the Open Quantum Materials Database"}, "ground_state": {"method": "r²SCAN+rVV10", "program": "dft", "energy_above_hull_meV_per_atom": 0, "band_gap_eV": 0.0, "band_gap_with_spin_orbit_eV": 0.0, "magnetic_order": "antiferromagnetic", "kind_of_order_is_decided_in_this_method": false}, "notes_on_the_results": {"notes": ["The valence and conduction bands overlap, by at least 0.27 eV.", "The remaining notes are on the crystal's structure and ground state.", "The magnetic order is undecided, since the lowest states are too close to rank with confidence."]}, "run_times": {"this_property": ["HSE06 single point with band energies, 2 runs (28 atoms, 6 k-points, bands at 13 k-points, spin-polarised): 2.5 to 3.0 min each on 32 vCPUs (AMD EPYC).", "PBEsol+U single point, 2 runs (28 atoms, 4 k-points, spin-polarised): 24 to 27 s each on 4 vCPUs (AMD EPYC).", "PBEsol+U search for the lowest filling of the orbitals (28 atoms, 4 k-points, spin-polarised, light settings): 73 s on 4 vCPUs (AMD EPYC).", "Together these used 3.1 vCPU-hours."]}}